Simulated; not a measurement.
{"formula": "Ni14PtAu", "space_group": "Amm2", "property": "Bader charges", "method": {"name": "r²SCAN, with Bader's analysis of the density", "program": "our DFT code", "known_error": "In our tests on over 100 crystals, our DFT code's and VASP's mean charges of an element differed by 0.01 e in the median, and by about 0.3 e at most, in perchlorates, where our DFT code's match a calculation with all the electrons."}, "notes": ["Sites are numbered by element in the order of the structure's list, and are given only where an element's atoms differ by 0.05 e or more.", "A Bader charge is not an oxidation state: in a salt it's usually smaller, and in an alloy it also counts how the atoms share the space.", "Our own script averages the atoms' charges, and gives any maximum of the density on a bond between two like atoms of a non-metal or metalloid to those atoms.", "Electrons between the atoms, as in an electride, count as an atom's unless the density has a maximum there.", "The values leave out spin–orbit coupling.", "The remaining notes are on the crystal's structure and ground state.", "r²SCAN can give a metal moments that are too large, or that the real one lacks, and can choose the wrong order."], "values": {"mean_charges_e": {"Ni": 0.07, "Pt": -0.58, "Au": -0.46}, "charges_of_unlike_sites_e": {"Ni1": -0.03, "Ni2": -0.05, "Ni3": 0.1, "Ni4": 0.09, "Ni5": -0.02, "Ni6": 0.18, "Ni7": 0.11}, "mean_basin_volumes_Å3": {"Ni": 10.8, "Pt": 16.0, "Au": 15.8}}, "structure": {"cell": {"a": 8.228, "b": 5.132, "c": 8.696}, "sites": [["Ni", "2a", 0, 0, 0], ["Ni", "2a", 0, 0, 0.5005], ["Ni", "4c", 0.24, 0, 0.1653], ["Ni", "4c", 0.2435, 0, 0.6663], ["Ni", "4d", 0, 0.2488, 0.7493], ["Ni", "4e", 0.5, 0.2497, 0.587], ["Ni", "8f", 0.2375, 0.2483, 0.9208], ["Pt", "2b", 0.5, 0, 0.8379], ["Au", "2b", 0.5, 0, 0.3373]], "relaxed_in": "r²SCAN", "starting_structure": "a calculated one from the Alexandria database"}, "ground_state": {"method": "r²SCAN", "program": "our DFT code", "energy_above_hull_meV_per_atom": 79, "magnetic_order": "ferromagnetic"}, "run_times": {"this_property": ["Our DFT code, r²SCAN single point with Bader charges (16 atoms, 1,200 k-points, spin-polarised): 8.2 min on 16 vCPUs (Intel Xeon)."]}}